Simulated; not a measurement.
{"formula": "Y3SnN", "space_group": "Cmcm", "property": "magnetic ground state among collinear orders", "method": {"name": "r²SCAN", "program": "dft", "known_error": "On metals with no moment on V to Ni or in an f shell in our tests, it told rightly whether a magnet has a net moment or is an antiferromagnet in 4 of 7, gave moments to 7 of 18 that have no magnetic order, and made weak magnets' moments several times too large. Its competing phases and elements may have used any of our builds. Put on one zero, their energies agreed within 0.13 meV per atom in nine of ten, but about one magnetic run in fifty ended in another state."}, "notes": ["The moments are spins alone, and a site's is that within a sphere whose radius is about 0.4 of its atom's shortest bond.", "A label such as Y1 counts that element's sites, in the structure's order.", "The values leave out spin–orbit coupling."], "caution": "Some of these results are doubtful; see the notes after them.", "structure": {"cell": {"a": 3.666, "b": 12.78, "c": 9.675}, "sites": [["Y", "4c", 0, 0.042, 0.25], ["Y", "8f", 0, 0.3785, 0.0419], ["Sn", "4c", 0, 0.7465, 0.25], ["N", "4a", 0, 0, 0]], "relaxed_in": "r²SCAN", "starting_structure": "a calculated one from the Alexandria database"}, "values": {"magnetic_order": "antiferromagnetic", "kind_of_order_is_decided_in_this_method": true, "net_moment_μB_per_formula_unit": 0.0, "site_moments_μB": {"Y1": [0.06, -0.06], "Y2": [0.04, -0.04]}, "list_of_orders": [{"order": "the ground state's order", "energy_meV_per_magnetic_atom": -4.2}, {"order": "parallel spins", "energy_meV_per_magnetic_atom": 0}, {"order": "no moments", "energy_meV_per_magnetic_atom": 8.9}]}, "ground_state": {"method": "r²SCAN", "program": "dft", "energy_above_hull_meV_per_atom": 77}, "notes_on_the_results": {"notes": ["By their coarse meshes of k-points, the list's energies can be several meV off.", "Another structure of this formula, one built by analogy with a form of Sm₃SnN, in space group Pm-3m, lies 33 meV per atom below the crystal.", "Spins are parallel out to 3.67 Å, and opposed in all of the Y2–Y2 pairs at 3.85 Å and in none at 4.03 Å. The pairs that N bridges at over 140° are Y–N–Y at 4.87 Å (180°) and 4.96 Å (180°), all parallel. DFT often gives a metal weak moments that the real one lacks, so this one's may not be real.", "This is the lowest state found from eight collinear starts. The list's distances and energies, per Y, are from rougher runs with fewer k-points, on the structure relaxed from parallel spins. With the two compared states relaxed and with the full k-points, this state lies 4.9 meV per Y below parallel spins. Most of the moment lies outside the spheres of the atoms that count as magnetic, so these energies aren't couplings between those atoms' spins."]}}